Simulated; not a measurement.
{"material": "amorphous SiO₂/largely crystalline HfO₂ with an oxide layer of 50% Dy and 50% Ra", "family": "dipole layers between amorphous silica and largely crystalline hafnia", "design": {"dopant": "Dy", "codopant": "Ra", "share": 50}, "added_cations_1e14_per_cm2": {"Dy": 3.63, "Ra": 3.63}, "method": "Learned potentials made this structure. NEP89 quenched the two films, and PET-MAD relaxed them, and then, with every mass set to 25 u, melted the middle of the stack at 5000 K, held it at 3200 K for 4.5 ps, cooled it to 1400 K in 9 ps and then to 100 K, and relaxed it. r²SCAN in our DFT code at 500 eV (PAW, Γ point, dipole correction) then relaxed it for up to 12 steps, towards 0.12 eV/Å. Atoms tagged 0 stayed where the potentials put them, and those tagged 2 moved as one body. The undoped stacks' and crystalline oxides' values were calculated beforehand in our DFT code, with the same PAW files. A threshold shift is the vacuum step of a blank, which is the same stack with a layer of HfO₂, less this stack's. The learned potential is poor for open 4f shells, so it melted Y in place of Dy, and only the DFT relaxation tells the two apart. There Dy is trivalent, with its 4f electrons held in the core, so their levels are left out of the gap.", "check_against_measurements": "This method missed its check: for six elements, differences between mean shifts were 0.32 V off, where 0.25 was allowed and predicting no change gives 0.44. That supports a large change's direction, and not its size. The other quantities are unchecked. Measured with Dy alone, in other stacks: about −0.25 V from a 1 nm cap, of which an unknown share reached the interface (Van Elshocht et al., Journal of Vacuum Science and Technology B 27, 209, 2009). No measured shift was compared for Ra.", "limits": "There is no silicon channel, gate metal or fixed charge, and the layer was put at the interface by hand. The potentials have no explicit long-range electrostatics. PET-MAD's energies favour large dipoles more than r²SCAN's do, so it probably exaggerates differences between layers. The slab's free faces can set its gap. The melt's height is fixed by an assumed volume for each oxide, which the added thickness mostly repeats.", "note": "This is one small glass. Its step scatters from glass to glass by 0.6 to 1.2 V, depending on the layer, so only the mean of many is a prediction. A state's shares are as our DFT code divides it among the atoms, and another division would give other shares.", "caution": "Some of these results are doubtful; see the notes after them.", "zero_of_the_shifts": "The blank only adds HfO₂ to HfO₂, which should shift nothing, yet its vacuum step lies 0.26 ± 0.05 V from that of the stack with no layer, for an unknown cause. So the zero of these shifts is unsure by about that much, and those from the blank were mostly more negative than the measured ones.", "threshold_shift_of_all_cells_V": {"mean": -0.805, "standard_error": 0.084, "cells": 126, "mean_from_the_stack_with_no_layer": -0.534}, "r2SCAN": {"vacuum_step_hafnia_less_silica_eV": -0.332, "slab_gap_eV": 4.28, "highest_filled_state_shares": {"O": 0.95, "Si": 0.0, "Hf": 0.03, "Ra": 0.0, "Dy": 0.02}, "lowest_empty_state_shares": {"O": 0.67, "Si": 0.23, "Hf": 0.03, "Ra": 0.02, "Dy": 0.04}, "threshold_shift_V": -1.188, "largest_force_left_eV_per_angstrom": 0.069, "dopants": {"Dy": {"effective_coordination_number": 4.71, "oxygen_bond_angstrom": 2.223, "share_of_its_oxygens_on_Si": 0.47, "share_of_its_oxygens_on_Hf": 0.63}, "Ra": {"effective_coordination_number": 6.59, "oxygen_bond_angstrom": 2.825, "share_of_its_oxygens_on_Si": 0.14, "share_of_its_oxygens_on_Hf": 0.93}}, "Si_O_Si_bridges": 43, "oxygens_on_one_Si": 10, "O_O_bonds": 0}, "structure_from_the_learned_potentials": {"cell_angstrom": [10.5, 10.5, 30.0], "elements": "O Si O Si O O O Si O O Si Si O O Si Si O Si O Si O O O O O O Si O O Si Si O Si O O O O O O O O O Si O Si Si Si Si O O O O O O O O Si Si O O O O Si Si O O Si O O O O Si O O Hf O Hf O O O O O O O Hf Hf O Hf O O O O O O O O O O O Hf O Hf O O O Hf Hf O Hf O Hf O O O O Hf O O O O O Hf Hf Hf O Hf O Hf O O O O O Hf Hf O Hf Hf Hf O Hf O Hf O O Ra O Ra O O O O O Ra Dy O Dy O O Dy Ra Dy", "tags": "100110101110011100010110001110011100100000011001011110001000101100111110121121111111111222122111222222212111222122212121222111112221211222211122111111111111111111", "positions_angstrom": [[8.146, 10.17, 13.137], [8.084, 5.656, 6.808], [2.458, 1.23, 8.004], [2.268, 0.653, 12.039], [3.972, 6.104, 10.118], [4.621, 7.228, 5.713], [2.596, 3.015, 10.016], [8.967, 0.831, 7.393], [4.116, 6.504, 12.586], [6.146, 8.038, 10.771], [2.935, 3.397, 11.528], [7.81, 8.662, 7.01], [7.625, 8.585, 8.643], [8.364, 6.758, 10.761], [3.041, 6.249, 11.452], [6.663, 9.22, 9.759], [8.011, 5.58, 8.437], [2.859, 3.557, 5.975], [8.404, 7.239, 6.481], [9.063, 4.387, 14.824], [5.014, 1.647, 7.451], [10.452, 8.667, 14.392], [2.368, 2.257, 12.505], [6.356, 9.006, 6.378], [0.539, 3.223, 8.173], [4.599, 8.04, 8.177], [5.964, 3.644, 10.864], [9.186, 4.305, 10.542], [6.924, 6.404, 12.877], [5.016, 5.669, 6.127], [3.93, 6.607, 8.603], [7.277, 10.402, 10.787], [1.251, 7.393, 9.443], [10.022, 3.484, 15.793], [9.648, 1.973, 6.444], [4.716, 5.544, 7.705], [1.383, 0.661, 10.639], [10.43, 6.488, 9.161], [6.643, 5.344, 6.043], [5.637, 10.237, 8.966], [2.336, 6.854, 8.361], [2.965, 3.714, 7.587], [6.07, 1.26, 8.598], [9.021, 5.989, 15.172], [6.817, 6.568, 11.292], [10.417, 3.417, 6.654], [4.815, 8.59, 6.647], [1.48, 9.216, 14.306], [9.85, 0.458, 8.687], [9.765, 9.802, 11.034], [1.928, 9.874, 15.767], [3.748, 0.09, 11.872], [2.309, 4.834, 11.842], [3.967, 4.629, 5.38], [7.546, 1.38, 7.951], [0.984, 8.976, 9.252], [8.65, 0.218, 11.729], [3.644, 0.997, 6.862], [3.87, 9.921, 6.432], [9.304, 4.615, 6.423], [6.275, 5.199, 10.527], [1.226, 3.705, 5.672], [9.059, 5.749, 9.694], [8.755, 3.403, 11.847], [8.76, 9.914, 6.605], [3.258, 1.998, 5.616], [0.278, 10.277, 9.848], [9.076, 1.805, 11.65], [5.992, 2.457, 9.761], [9.317, 4.049, 13.221], [1.821, 7.223, 10.972], [2.073, 2.758, 8.539], [10.018, 2.497, 18.521], [3.122, 9.205, 22.798], [3.54, 4.048, 19.702], [8.256, 8.124, 20.869], [1.369, 8.091, 23.083], [1.253, 7.996, 20.907], [9.105, 0.052, 19.584], [3.555, 9.861, 19.68], [4.435, 0.259, 17.054], [7.844, 5.26, 20.615], [3.312, 4.608, 17.847], [5.088, 5.79, 15.23], [3.138, 7.486, 20.418], [8.424, 6.821, 17.189], [5.06, 7.925, 20.947], [10.12, 0.178, 24.186], [8.369, 4.276, 24.612], [4.868, 4.275, 24.62], [4.081, 8.022, 16.251], [8.371, 1.47, 24.561], [1.372, 9.53, 24.61], [6.724, 7.1, 18.321], [4.585, 3.51, 11.757], [5.31, 5.168, 19.721], [10.119, 9.206, 22.797], [8.368, 9.528, 24.612], [4.869, 6.718, 24.563], [3.121, 5.425, 24.188], [10.117, 1.428, 22.602], [3.122, 0.175, 24.189], [1.367, 6.72, 24.555], [8.383, 2.63, 20.983], [1.366, 1.471, 24.559], [10.089, 1.679, 20.369], [3.07, 9.312, 17.457], [6.905, 2.77, 18.65], [6.62, 0.176, 24.188], [3.122, 3.956, 22.797], [8.368, 2.84, 23.086], [7.616, 1.295, 16.621], [6.616, 3.957, 22.799], [3.121, 1.429, 22.606], [4.87, 9.526, 24.616], [2.757, 0.961, 20.528], [6.614, 6.679, 22.606], [3.278, 7.482, 18.497], [6.617, 9.207, 22.796], [1.332, 2.753, 20.944], [10.119, 6.678, 22.602], [8.368, 8.091, 23.086], [6.618, 5.425, 24.19], [6.684, 3.68, 20.335], [5.722, 1.519, 14.068], [10.43, 9.036, 19.711], [2.518, 5.575, 20.343], [4.446, 7.504, 14.317], [1.372, 4.278, 24.612], [3.121, 6.679, 22.605], [4.873, 1.469, 24.565], [4.868, 3.087, 15.986], [8.371, 6.717, 24.556], [5.724, 1.351, 16.03], [6.784, 6.882, 20.378], [10.121, 3.954, 22.797], [4.87, 8.089, 23.087], [1.371, 2.84, 23.085], [10.121, 5.426, 24.185], [9.732, 7.582, 18.426], [8.494, 3.046, 17.327], [7.594, 3.794, 15.283], [4.869, 2.838, 23.089], [6.618, 1.431, 22.605], [2.606, 8.172, 13.877], [6.459, 0.048, 20.03], [5.888, 8.769, 13.938], [2.258, 2.696, 16.492], [3.004, 2.158, 19.003], [4.874, 2.768, 20.907], [1.137, 9.516, 18.245], [8.02, 8.364, 16.002], [1.425, 10.496, 13.255], [9.73, 10.238, 16.404], [5.748, 4.013, 14.178], [7.095, 3.354, 12.035], [5.727, 10.427, 12.676], [8.562, 4.946, 17.836], [0.971, 0.172, 20.626], [8.306, 7.95, 13.957], [10.406, 5.329, 20.155], [4.74, 6.203, 17.385]]}, "structure_after_r2SCAN": {"cell_angstrom": [10.5, 10.5, 30.0], "elements": "O Si O Si O O O Si O O Si Si O O Si Si O Si O Si O O O O O O Si O O Si Si O Si O O O O O O O O O Si O Si Si Si Si O O O O O O O O Si Si O O O O Si Si O O Si O O O O Si O O Hf O Hf O O O O O O O Hf Hf O Hf O O O O O O O O O O O Hf O Hf O O O Hf Hf O Hf O Hf O O O O Hf O O O O O Hf Hf Hf O Hf O Hf O O O O O Hf Hf O Hf Hf Hf O Hf O Hf O O Ra O Ra O O O O O Ra Dy O Dy O O Dy Ra Dy", "tags": "100110101110011100010110001110011100100000011001011110001000101100111110121121111111111222122111222222212111222122212121222111112221211222211122111111111111111111", "positions_angstrom": [[8.05, 10.399, 13.13], [8.084, 5.656, 6.808], [2.458, 1.23, 8.004], [2.179, 0.719, 11.946], [3.97, 6.196, 10.168], [4.621, 7.228, 5.713], [2.632, 3.045, 9.982], [8.967, 0.831, 7.393], [3.929, 6.459, 12.77], [6.118, 8.001, 10.67], [2.895, 3.434, 11.498], [7.81, 8.662, 7.01], [7.625, 8.585, 8.643], [8.336, 6.74, 10.759], [2.989, 6.283, 11.491], [6.664, 9.233, 9.761], [8.011, 5.58, 8.437], [2.859, 3.557, 5.975], [8.404, 7.239, 6.481], [8.627, 4.576, 14.681], [5.014, 1.647, 7.451], [10.139, 8.749, 14.131], [2.278, 2.314, 12.455], [6.356, 9.006, 6.378], [0.539, 3.223, 8.173], [4.599, 8.04, 8.177], [5.922, 3.648, 10.809], [9.191, 4.307, 10.49], [6.721, 6.341, 12.752], [5.016, 5.669, 6.127], [3.93, 6.607, 8.603], [7.293, 10.422, 10.745], [1.245, 7.398, 9.444], [9.463, 3.654, 15.743], [9.648, 1.973, 6.444], [4.716, 5.544, 7.705], [1.351, 0.754, 10.511], [10.43, 6.488, 9.161], [6.643, 5.344, 6.043], [5.637, 10.237, 8.966], [2.336, 6.854, 8.361], [2.965, 3.714, 7.587], [6.07, 1.26, 8.598], [8.607, 6.168, 15.004], [6.756, 6.543, 11.178], [10.417, 3.417, 6.654], [4.815, 8.59, 6.647], [1.136, 9.344, 14.124], [9.85, 0.458, 8.687], [9.746, 9.83, 11.037], [1.456, 10.136, 15.534], [3.661, 0.166, 11.804], [2.235, 4.856, 11.788], [3.967, 4.629, 5.38], [7.546, 1.38, 7.951], [0.984, 8.976, 9.252], [8.64, 0.288, 11.709], [3.644, 0.997, 6.862], [3.87, 9.921, 6.432], [9.304, 4.615, 6.423], [6.247, 5.174, 10.388], [1.226, 3.705, 5.672], [9.059, 5.755, 9.692], [8.701, 3.431, 11.792], [8.76, 9.914, 6.605], [3.258, 1.998, 5.616], [0.258, 10.278, 9.842], [9.11, 1.86, 11.583], [5.912, 2.435, 9.741], [9.171, 4.151, 13.159], [1.79, 7.251, 10.976], [2.073, 2.758, 8.539], [9.164, 2.791, 18.452], [2.129, 9.34, 22.546], [2.607, 4.238, 19.203], [7.21, 8.239, 20.691], [0.377, 8.226, 22.831], [0.373, 8.146, 20.636], [8.342, 0.168, 19.282], [2.9, 10.344, 19.331], [3.769, 0.768, 16.831], [6.822, 5.304, 20.368], [2.505, 4.903, 17.408], [5.077, 6.376, 15.269], [2.189, 7.48, 20.165], [7.599, 7.093, 17.016], [4.064, 8.03, 20.715], [9.128, 0.313, 23.934], [7.376, 4.411, 24.36], [3.875, 4.41, 24.368], [3.699, 8.46, 16.15], [7.379, 1.605, 24.309], [0.38, 9.665, 24.358], [5.928, 7.392, 18.171], [4.537, 3.595, 11.707], [4.372, 5.345, 19.399], [9.127, 9.34, 22.545], [7.376, 9.662, 24.36], [3.877, 6.853, 24.311], [2.129, 5.56, 23.936], [9.124, 1.563, 22.35], [2.129, 0.31, 23.937], [0.374, 6.854, 24.303], [7.343, 2.668, 20.68], [0.373, 1.606, 24.307], [9.184, 1.787, 20.176], [2.498, 9.688, 17.288], [5.884, 3.091, 18.13], [5.628, 0.311, 23.936], [2.13, 4.091, 22.545], [7.376, 2.975, 22.834], [7.064, 1.56, 16.455], [5.623, 4.092, 22.547], [2.129, 1.564, 22.354], [3.878, 9.661, 24.364], [1.937, 1.315, 20.203], [5.622, 6.814, 22.354], [2.544, 7.791, 18.276], [5.625, 9.342, 22.544], [0.379, 2.915, 20.734], [9.127, 6.813, 22.35], [7.376, 8.226, 22.834], [5.626, 5.56, 23.938], [5.71, 3.737, 19.962], [5.265, 1.655, 14.149], [9.767, 9.264, 19.324], [1.534, 5.655, 19.969], [4.202, 7.913, 14.283], [0.38, 4.412, 24.36], [2.129, 6.814, 22.353], [3.881, 1.604, 24.313], [4.237, 3.668, 15.574], [7.379, 6.852, 24.304], [5.135, 1.954, 16.073], [5.81, 6.967, 20.194], [9.128, 4.089, 22.545], [3.877, 8.224, 22.835], [0.379, 2.975, 22.833], [9.128, 5.56, 23.933], [8.938, 7.749, 18.246], [7.846, 3.309, 17.112], [7.118, 4.017, 14.97], [3.876, 2.973, 22.837], [5.626, 1.566, 22.353], [2.317, 8.326, 13.756], [5.689, 0.025, 19.832], [5.696, 8.942, 13.596], [1.66, 2.891, 15.907], [1.914, 2.448, 18.582], [3.84, 2.893, 20.552], [0.488, 9.743, 17.914], [7.562, 8.595, 15.738], [1.18, 10.573, 13.018], [9.187, 10.612, 15.982], [5.31, 4.648, 13.992], [7.054, 3.303, 11.92], [5.65, 10.807, 12.666], [7.717, 5.205, 17.605], [0.203, 0.37, 20.344], [8.044, 8.027, 13.801], [9.395, 5.471, 19.932], [4.035, 6.472, 17.226]]}, "notes_on_the_results": {"known_limit": "Where our DFT code holds a lanthanide's 4f shell in the core, it uses pslibrary's PAW files with an added f projector. That projector was set by agreement with VASP, so a repeat in VASP isn't wholly independent. "}, "run_times": ["melt and quench of 2 cells with the learned potential PET-MAD, 64 runs (162 atoms): 3,016 to 5,166 s each on 4 vCPUs (AMD EPYC, Intel Xeon).", "r²SCAN relaxation in our DFT code, 126 runs (162 atoms): 286 to 3,027 s each on 16 vCPUs (AMD EPYC, Intel Xeon).", "HSE06 single point in our DFT code, 4 runs (162 atoms): 567 to 840 s each on 16 vCPUs (AMD EPYC)."]}